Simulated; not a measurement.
{"formula": "SmEuCuS3", "space_group": "Pnma", "property": "band gap and magnetic moments under pressure", "method": {"name": "r²SCAN, from cells of slightly less and more volume with the shape and atoms relaxed, at 0 K", "program": "our DFT code", "known_error": "In our tests of r²SCAN on nine mostly stiff crystals without moments, the gap's dE/d ln V was on average 1.0 eV from the measured one and its dE/dP 7 meV per GPa, though a soft crystal's error per GPa can be many times that, and those tests say nothing of a magnet's slopes; none of those tests used our PAW files with 4f in the core."}, "notes": ["With 4f held in the core, the band edges are those of the other electrons, and the real crystal may have a 4f level between them.", "The remaining notes are on the crystal's structure and ground state.", "Sm is calculated as trivalent, with its 4f electrons held in the core, so their moment and levels are left out. Its PAW file is pslibrary's, regenerated with an added f projector that was set by agreement with VASP.", "r²SCAN can make the volume of a compound of divalent Eu 5% too small. Sm's empty 4f level may really lie below the conduction band, and narrow the gap.", "r²SCAN puts europium's filled 4f states too high, so the real gap may be much wider than r²SCAN's.", "r²SCAN can choose the wrong magnetic order, or give one to a crystal that really has none."], "caution": "Some of these results are doubtful; see the notes after them.", "values": {"gap_slope_with_pressure_meV_per_GPa": -7.5, "gap_slope_with_log_volume_eV": 0.44, "least_direct_gap_slope_with_log_volume_eV": 0.42, "log_moment_slope_with_log_volume": 0.05, "hydrostatic_bulk_modulus_GPa": 58.0}, "structure": {"cell": {"a": 10.481, "b": 3.941, "c": 12.754}, "sites": [["Sm", "4c", 0.0206, 0.25, 0.2344], ["Eu", "4c", 0.2889, 0.25, 0.9985], ["Cu", "4c", 0.2295, 0.25, 0.725], ["S", "4c", 0.0491, 0.25, 0.6182], ["S", "4c", 0.263, 0.25, 0.3291], ["S", "4c", 0.3914, 0.25, 0.601]], "relaxed_in": "r²SCAN", "starting_structure": "a calculated one from the Materials Project"}, "ground_state": {"method": "r²SCAN", "program": "our DFT code", "energy_above_hull_meV_per_atom": 0, "band_gap_eV": 0.13, "magnetic_order_without_the_4f_moments_of_Sm": "antiferromagnetic", "kind_of_order_is_decided_in_this_method": false}, "notes_on_the_results": {"notes": ["With 1% less and more volume (steps of 0.01 in ln V), and the shape and atoms relaxed, in the same magnetic order, the pressure changes by +0.59 and −0.57 GPa, which is a bulk modulus of 58.0 GPa. Each 1% of volume changes a by 0.28%, b by 0.24% and c by 0.48%.", "The r²SCAN gap changes by −4 meV when squeezed and by +5 meV when stretched, so dE/d ln V is 0.44 eV and dE/dP is −7.5 meV per GPa.", "The least direct gap changes by −4 meV when squeezed and by +5 meV when stretched, so its dE/d ln V is 0.42 eV and its dE/dP is −7.2 meV per GPa.", "The integral of the spin density's size, which is 1.18 μB per atom, changes by −0.05% when squeezed and by +0.05% when stretched, so d ln m/d ln V is 0.05.", "A slope of under 1 eV in the volume is within the method's error, so even its sign is unsure.", "The remaining notes are on the crystal's structure and ground state.", "Learned potentials relaxed some other structures of this formula and put them higher, and DFT didn't calculate them, so one may still be lower.", "The magnetic order is undecided, since the lowest states are too close to rank with confidence."]}, "run_times": {"this_property": ["Our DFT code, r²SCAN relaxation in a fixed cell, 6 runs (24 atoms, 84 k-points, spin-polarised): from 96 s (1 step) to 4.0 min (4 steps) on 16 vCPUs (Intel Xeon), summing to 17 min.", "Our DFT code, r²SCAN single point with band energies, 3 runs (24 atoms, 84 k-points, spin-polarised): from 98 s (bands at 78 k-points) to 2.4 min (bands at 75 k-points) on 16 vCPUs (Intel Xeon), summing to 6.3 min.", "Together these used 6.3 vCPU-hours."]}}